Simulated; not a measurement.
{"formula": "Mn3C", "space_group": "Cmcm", "property": "optical response and colour of a metal", "method": {"name": "r²SCAN", "program": "dft", "known_error": "In our tests on 21 metals, its reflectance near 633 nm missed the measured one by 4 percentage points in the median, but by 19 to 28 in copper, TiN and AuAl₂, and in an earlier test by 38 in VN."}, "notes": ["The spectrum is that of independent particles, without local fields or spin–orbit coupling. The free electrons' damping isn't calculated, but taken as 0.1 eV. The transitions between bands are smeared by 0.1 eV, and their lifetimes, which would smooth peaks and dips, are left out.", "A reflectance is a flat surface's at normal incidence, and the colour is that of its mirror reflection in daylight. They and ε are means over polarisations. The film is free-standing and has that mean ε, and the sunlight is AM1.5G. The sphere is far smaller than the wavelength, and a value for a range is a mean over photon energy.", "These are the figures of the magnetic order that is given, and can change much with that order. The plasma energy and colour can be far off if the moments are false. Its magnetic order, with its orbitals, has less symmetry than the structure, and so adds to any difference between polarisations. Domains, or warmth, would average that part out.", "The lowest plasmon is taken as the first energy at which ε₁ rises through zero with an ε₂ under 2, or under 5 if that zero is sharp. The strongest peak of energy loss can lie far higher. Over 8 eV ε₁ often grazes zero, so the plasmon can be many eV wide, and another zero could have counted. Its energy hasn't been tested against measurement.", "The remaining notes are on the crystal's structure and ground state.", "r²SCAN can give a metal moments that are too large, or that the real one lacks, and can choose the wrong order.", "r²SCAN's large moments on Mn made several metals' volumes over 5% too large in our tests."], "caution": "The crystal's structure or ground state is in some doubt; see the notes after the results.", "structure": {"cell": {"a": 2.848, "b": 8.695, "c": 6.871}, "sites": [["Mn", "4c", 0, 0.0878, 0.25], ["Mn", "8f", 0, 0.3606, 0.0673], ["C", "4c", 0, 0.7589, 0.25]], "relaxed_in": "r²SCAN", "starting_structure": "a calculated one from the Alexandria database"}, "values": {"unscreened_plasma_energy_of_free_electrons_eV": 2.93, "least_unscreened_plasma_energy_over_polarisations_eV": 2.37, "polarisation_of_plasmon_and_onset": "along c", "lowest_plasmon_eV": 13.23, "interband_onset_eV": null, "reflectance_percent": {"450 nm": 53, "550 nm": 51, "633 nm": 52, "650 nm": 51}, "permittivity_at_633_nm": {"ε1": 8.1, "ε2": 23}, "interband_ε2": {"0.5 eV": 39, "0.75 eV": 31, "1 eV": 27, "1.25 eV": 27, "1.5 eV": 25, "2 eV": 22, "3 eV": 19, "5 eV": 9.9}, "colour_CIELAB": {"L*": 77, "a*": 0, "b*": -1, "C*": 1}, "sunlight_absorbed_by_an_opaque_piece_percent": 47, "daylight_through_a_10_nm_film_percent": 20, "width_of_hyperbolic_range_eV": 0.0, "absorption_of_a_small_sphere_in_water_um2_per_um3": {"400 to 700 nm": 11, "700 to 1350 nm": 4.2}, "mean_interband_ε2_from_800_to_2500_nm": 29}, "ground_state": {"method": "r²SCAN", "program": "dft", "energy_above_hull_meV_per_atom": 137, "magnetic_order": "ferrimagnetic"}, "notes_on_the_results": {"notes": ["The free electrons' plasma energy is 2.93 eV (3.1 along a, 2.4 along b and 3.2 along c). The plasmon is given for light polarised along c, where the crystal conducts best. That polarisation's ε₁ first rises through zero at 0.43 eV, but with an ε₂ of 49 that is too damped to count as a plasmon. The lowest zero that is sharp, or has little loss, is the plasmon at 13.23 eV.", "Up to 8 eV, the mean ε₂ of the transitions between bands has a local peak of 40 at 0.5 eV. For light polarised along c, the ε₂ of the transitions between bands is already over 1 at 0.3 eV, the lowest energy that is looked at, so no onset is given. A clear window, in which it stays under 1 just above the plasmon, is looked for only where the plasmon lies under 5 eV.", "At 633 nm, depending on the polarisation, it reflects 54% along a, 50% along b and 51% along c, a contrast of 4 points.", "The absorption of a small sphere of it in water has no strong, clear peak between 0.5 and 5 eV, but rises to 49 μm² per μm³ by 5 eV. The sphere's plasmon needs ε₁ near −3.5 and a small ε₂.", "From 2.88 eV to 3.19 eV, ε₁ is negative for one polarisation and positive for another, and that is the widest of several such stretches. But to count as hyperbolic it has to be larger in size than ε₂ in both, and no such range is 0.05 eV wide. Within that stretch it comes nearest at 3.09 eV, where ε is 1.3 + 18i along a, 2.0 + 20i along b and −2.2 + 20i along c.", "The remaining notes are on the crystal's structure and ground state.", "Another structure of this formula, one built by analogy with a form of Fe₃C, in space group P6_322, lies 69 meV per atom below the crystal.", "Another structure of this formula, one from the Materials Project in space group Pnma, lies 40 meV per atom below the crystal.", "A non-collinear magnetic order, of which none was calculated, is likely to be lower.", "In its magnetic order, a distortion shifts atoms by up to 0.07 Å, which is averaged out in the structure that is given."]}, "run_times": {"this_property": ["r²SCAN single point with independent-particle optics (8 atoms, 960 k-points, 59 empty bands, k·p interpolation between the k-points, spin-polarised): 12 min on 16 vCPUs (AMD EPYC)."]}}